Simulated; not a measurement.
{"formula": "CsCuS4", "space_group": "P2_12_12_1", "property": "surface energy and band edges", "of": {"face": "(0 1 1)", "termination": "Cs, with S at 0.50 Å beneath it as cut"}, "method": {"name": "r²SCAN+rVV10 on a slab, with HSE06 for the band edges that are marked so", "program": "dft", "known_error": "In our tests on ten faces, ionisation energies were on average 0.4 eV off in HSE06 and 0.8 in r²SCAN, and up to 1.1 and 1.7 too low (MgO), and seven faces' affinities 0.3 and 0.4 eV off on average, and up to 0.9 and 1.2; the surface energy is untested."}, "notes": ["The band edges are the crystal's own, and leave out the face's states in the gap.", "The cut isn't flat, but goes round some atoms.", "The cut breaks 16.8 Cs–S (3.46 to 3.88 Å) bonds per nm², for the two new faces together.", "The slab is bare and stoichiometric. A learned potential (PET-OMat) chose its cut and starting positions, from which r²SCAN+rVV10 relaxed it, with its middle held. A reconstruction may have been missed.", "The remaining notes are on the crystal's structure and ground state.", "r²SCAN+rVV10 puts Cu's and Ag's filled d levels too high, so such a compound's gap is typically 0.6 to 1.1 eV too narrow, and can close."], "structure": {"cell": {"a": 5.208, "b": 8.713, "c": 13.472}, "sites": [["Cs", "4a", 0.1633, 0.0713, 0.3353], ["Cu", "4a", 0.0338, 0.1423, 0.0623], ["S", "4a", 0.0682, 0.568, 0.9239], ["S", "4a", 0.1212, 0.706, 0.5926], ["S", "4a", 0.1506, 0.3597, 0.8486], ["S", "4a", 0.1818, 0.9007, 0.0963]], "relaxed_in": "r²SCAN+rVV10", "starting_structure": "a measured one from the Crystallography Open Database", "slab": {"atoms": 72, "thickness_A": 21.9, "surface_cell": {"a": 5.21, "b": 16.04, "gamma": 90.0}}}, "values": {"surface_energy_J_per_m2": 0.27, "ionisation_energy_eV": 4.02, "electron_affinity_eV": 2.05, "ionisation_energy_hse06_eV": 4.55, "electron_affinity_hse06_eV": 1.71, "gap_at_face_eV": 1.67, "filled_surface_states_above_valence_top_eV": 0.18, "empty_surface_states_below_conduction_bottom_eV": 0.12, "tensile_surface_stress_averaged_over_directions_N_per_m": 0.1, "outer_atoms_move_out_from_slab_middle_A": {"Cs": -0.36}}, "ground_state": {"method": "r²SCAN+rVV10", "program": "dft", "energy_above_hull_meV_per_atom": 5, "magnetic_order": "none"}, "run_times": {"this_property": ["The learned potential PET-OMat, first guess at the structure, which DFT may not use (24 atoms): 8 s on 4 vCPUs (AMD EPYC).", "The learned potential PET-OMat, screening and relaxations of candidate slabs, 3 runs (at most 128 atoms): from 1.9 min (1 face) to 9.2 min (14 faces) on 16 vCPUs (AMD EPYC), summing to 13 min.", "r²SCAN+rVV10 relaxation in a fixed cell, 8 runs (cell with vacuum): from 23 s (24 atoms, 8 k-points, 6 steps) to 1.8 min (72 atoms, 8 k-points, 8 steps) on 16 vCPUs, summing to 7.8 min.", "r²SCAN+rVV10 single point, 11 runs (cell with vacuum): from 12 s (24 atoms, 12 k-points) to 68 s (72 atoms, 8 k-points) on 16 vCPUs, summing to 5.5 min.", "r²SCAN+rVV10 single point, 4 runs (24 atoms): from 26 s (6 k-points, cell with vacuum) to 34 s (32 k-points) on 4 vCPUs (AMD EPYC), summing to 2.0 min.", "r²SCAN+rVV10 single point with band energies, 4 runs (cell with vacuum): from 47 s (48 atoms, 12 k-points, bands at 22 k-points) to 3.1 min (72 atoms, 8 k-points, bands at 18 k-points) on 16 vCPUs, summing to 7.9 min.", "r²SCAN+rVV10 single point with band energies, 2 runs (24 atoms, bands at 1 k-point): 18 s (18 k-points) and 20 s (20 k-points) on 4 vCPUs (AMD EPYC).", "HSE06 single point with band energies (24 atoms, 20 k-points, bands at 3 k-points): 49 s on 32 vCPUs (Intel Xeon).", "HSE06 single point, 4 runs (cell with vacuum): from 34 s (24 atoms, 6 k-points) to 93 s (48 atoms, 3 k-points) on 16 vCPUs, summing to 4.5 min.", "Together these used 11 vCPU-hours.", "These runs were for 4 cuts of its faces together."]}}